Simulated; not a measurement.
{"formula": "LaPdGa2", "space_group": "R-3m", "property": "plasma frequency and Fermi velocity", "method": {"name": "r²SCAN", "program": "The DFT code and BoltzTraP2 26.3.1", "known_error": "In our tests on 28 metals, its plasma frequencies missed the measured ones by 13% in the median and were mostly too high, most of all in the magnets Fe and FeSn, at 1.7 and 2.6 times the measured."}, "notes": ["BoltzTraP2 interpolated the bands from 765 irreducible k-points. The sums over the Fermi surface are at 300 K, without spin–orbit coupling. The plasma frequency is Drude's, unscreened. All electrons are taken to have one mean free path λ, which isn't calculated. Correlations that make electrons heavier are left out."], "caution": "The crystal's structure or ground state is in some doubt; see the notes after the results.", "values": {"plasma_frequency_eV": 4.33, "rms_fermi_velocity_1e5_m_per_s": 5.96, "resistivity_times_mean_free_path_1e-16_ohm_m2": 16.6, "lowest_plasma_frequency_eV": 2.59, "highest_plasma_frequency_eV": 4.98, "resistivity_times_mean_free_path_along_best_axis_1e-16_ohm_m2": 13.0, "resistivity_times_mean_free_path_along_worst_axis_1e-16_ohm_m2": 37.3}, "structure": {"cell": {"a": 4.281, "c": 16.211}, "sites": [["La", "3a", 0, 0, 0], ["Pd", "3b", 0, 0, 0.5], ["Ga", "6c", 0, 0, 0.2108]], "relaxed_in": "r²SCAN", "starting_structure": "a calculated one from the Alexandria database"}, "ground_state": {"method": "r²SCAN", "program": "dft", "energy_above_hull_meV_per_atom": 59, "magnetic_order": "none"}, "notes_on_the_results": {"notes": ["The plasma frequency is 4.98 eV in the ab plane and 2.59 along c, with a root mean square of 4.33. On their own k-mesh, these sums have 0.43 states per eV and atom at the Fermi level.", "The resistivity times λ is 13.0 × 10⁻¹⁶ Ω m² in the ab plane and 37.3 along c, with a harmonic mean of 16.6.", "The remaining notes are on the crystal's structure and ground state.", "Another structure of this formula, one built by analogy with a form of LaNiGa₂, in space group Cmmm, lies 28 meV per atom below the crystal."]}, "run_times": {"this_property": ["r²SCAN single point with band energies, 4 runs (4 atoms, 675 k-points): from 17 s (bands at 111 k-points) to 36 s (bands at 320 k-points) on 4 vCPUs (Intel Xeon), summing to 94 s.", "r²SCAN single point with band energies (4 atoms, 675 k-points, bands at 765 k-points): 6 s on 16 vCPUs (AMD EPYC).", "BoltzTraP2, band interpolation and Boltzmann transport, 3 runs (4 atoms, 4 bands): from 6 s (111 irreducible k-points) to 9 s (765 irreducible k-points) on 4 vCPUs (AMD EPYC), summing to 22 s.", "Together these used 9.3 vCPU-minutes."]}}